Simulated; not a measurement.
{"formula": "Ca5(AsO4)3F", "space_group": "P-1", "property": "surface energy and band edges", "of": {"face": "(0 0 1)", "termination": "CaF, with As at 0.17 Å beneath it as cut"}, "method": {"name": "r²SCAN on a slab, with HSE06 for the band edges that are marked so", "program": "dft", "known_error": "In our tests on ten faces, ionisation energies were on average 0.4 eV off in HSE06 and 0.8 in r²SCAN, and up to 1.1 and 1.7 too low (MgO), and seven faces' affinities 0.3 and 0.4 eV off on average, and up to 0.9 and 1.2; the surface energy is untested."}, "notes": ["The band edges are the crystal's own, and leave out the face's states in the gap.", "The cut parts a slightly buckled plane of atoms, and a face that ends in the whole plane can have very different values.", "The cut breaks 9.0 Ca–O (2.41 to 2.63 Å), 3.0 As–O (1.68 Å) and 3.0 Ca–F (2.31 Å) bonds per nm², for the two new faces together.", "The slab is bare and stoichiometric. A learned potential (PET-OMat) chose its cut and starting positions, from which r²SCAN relaxed it, with its middle held. A reconstruction may have been missed.", "The remaining notes are on the crystal's structure and ground state.", "The gap in r²SCAN is typically 20 to 30% too narrow, by our tests."], "caution": "Some of these results are doubtful; see the notes after them.", "structure": {"cell": {"a": 6.98, "b": 9.558, "c": 9.653, "alpha": 60.55, "beta": 88.09, "gamma": 89}, "sites": [["Ca", "2i", 0.0022, 0.311, 0.3455], ["Ca", "2i", 0.2328, 0.749, 0.2477], ["Ca", "2i", 0.2442, 0.0077, 0.7556], ["Ca", "2i", 0.2665, 0.228, 1.006], ["Ca", "2i", 0.4958, 0.3563, 0.3006], ["As", "2i", 0.2258, 0.6283, 0.9735], ["As", "2i", 0.2631, 0.3891, 0.6303], ["As", "2i", 0.2632, 0.9737, 0.3959], ["O", "2i", 0.0509, 0.7679, 0.8981], ["O", "2i", 0.0515, 0.903, 0.3746], ["O", "2i", 0.0981, 0.2774, 0.7727], ["O", "2i", 0.2188, 0.5186, 0.879], ["O", "2i", 0.2161, 0.5191, 0.1737], ["O", "2i", 0.2116, 0.5877, 0.5324], ["O", "2i", 0.2575, 0.1745, 0.3125], ["O", "2i", 0.2789, 0.3125, 0.5065], ["O", "2i", 0.2956, 0.8757, 0.595], ["O", "2i", 0.4271, 0.9248, 0.2954], ["O", "2i", 0.4364, 0.7278, 0.9141], ["O", "2i", 0.4625, 0.3695, 0.7343], ["F", "2i", 0.2556, 0.9821, 0.0063]], "relaxed_in": "r²SCAN", "starting_structure": "a measured one from the Crystallography Open Database", "slab": {"atoms": 126, "thickness_A": 25.2, "surface_cell": {"a": 6.98, "b": 9.56, "gamma": 89.0}}}, "values": {"surface_energy_J_per_m2": 1.69, "ionisation_energy_eV": 6.57, "electron_affinity_eV": 1.51, "ionisation_energy_hse06_eV": 7.35, "electron_affinity_hse06_eV": 1.12, "gap_at_face_eV": 0.68, "filled_surface_states_above_valence_top_eV": 1.88, "empty_surface_states_below_conduction_bottom_eV": 2.5, "tensile_surface_stress_averaged_over_directions_N_per_m": -1.1, "outer_atoms_move_out_from_slab_middle_A": {"F": -0.03, "Ca": -0.35}}, "ground_state": {"method": "r²SCAN", "program": "dft", "energy_above_hull_meV_per_atom": 0, "magnetic_order": "none"}, "notes_on_the_results": {"notes": ["Relaxing moves O atoms by up to 1.1 Å, so the values are of a face that has rearranged, and may no longer end as it was cut.", "The face's states suggest that broken As–O bonds are left dangling, and a face that rebonds can have a far lower energy and other band edges.", "Another cut of this face, which the learned potential puts about as low or lower, wasn't calculated to the end or failed a check."]}, "run_times": {"this_property": ["The learned potential PET-OMat, first guess at the structure, which DFT may not use (42 atoms): 17 s on 4 vCPUs (AMD EPYC).", "The learned potential PET-OMat, screening and relaxations of candidate slabs, 3 runs (at most 128 atoms): from 2.8 min (1 face) to 18 min (12 faces) on 16 vCPUs (AMD EPYC), summing to 25 min.", "r²SCAN relaxation in a fixed cell, 8 runs (cell with vacuum): from 38 s (84 atoms, 4 k-points, 5 steps) to 2.6 min (126 atoms, 12 k-points, 8 steps) on 16 vCPUs (AMD EPYC), summing to 10 min.", "r²SCAN single point, 19 runs: from 13 s (42 atoms, 3×3×3 k-mesh) to 9.6 min (126 atoms, 48 k-points, cell with vacuum) on 16 vCPUs (AMD EPYC), summing to 26 min.", "r²SCAN single point with band energies, 6 runs: from 9 s (42 atoms, 12 k-points, bands at 1 k-point) to 3.6 min (126 atoms, 15 k-points, bands at 17 k-points, cell with vacuum) on 16 vCPUs (AMD EPYC), summing to 12 min.", "HSE06 single point with band energies (42 atoms, 12 k-points, bands at 1 k-point): 35 s on 16 vCPUs (AMD EPYC).", "HSE06 single point, 4 runs (84 atoms, cell with vacuum): from 2.1 min (4 k-points) to 3.6 min (6 k-points) on 16 vCPUs (AMD EPYC), summing to 11 min.", "Together these used 23 vCPU-hours.", "These runs were for 5 cuts of its faces together."]}}